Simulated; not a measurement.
{"material": "amorphous SiO₂/largely crystalline HfO₂ with an oxide layer of 75% Nd and 25% In", "family": "dipole layers between amorphous silica and largely crystalline hafnia", "design": {"dopant": "In", "codopant": "Nd", "share": 75}, "added_cations_1e14_per_cm2": {"In": 1.81, "Nd": 5.44}, "method": "Learned potentials made this structure. NEP89 quenched the two films, and PET-MAD relaxed them, and then, with every mass set to 25 u, melted the middle of the stack at 5000 K, held it at 3200 K for 4.5 ps, cooled it to 1400 K in 9 ps and then to 100 K, and relaxed it. r²SCAN in our DFT code at 500 eV (PAW, Γ point, dipole correction) then relaxed it for up to 12 steps, towards 0.12 eV/Å. Atoms tagged 0 stayed where the potentials put them, and those tagged 2 moved as one body. The undoped stacks' and crystalline oxides' values were calculated beforehand in our DFT code, with the same PAW files. A threshold shift is the vacuum step of a blank, which is the same stack with a layer of HfO₂, less this stack's. The learned potential is poor for open 4f shells, so it melted La in place of Nd, and only the DFT relaxation tells the two apart. There Nd is trivalent, with its 4f electrons held in the core, so their levels are left out of the gap.", "check_against_measurements": "This method missed its check: for six elements, differences between mean shifts were 0.32 V off, where 0.25 was allowed and predicting no change gives 0.44. That supports a large change's direction, and not its size. The other quantities are unchecked. No measured shift was compared for In. No measured shift was compared for Nd.", "limits": "There is no silicon channel, gate metal or fixed charge, and the layer was put at the interface by hand. The potentials have no explicit long-range electrostatics. PET-MAD's energies favour large dipoles more than r²SCAN's do, so it probably exaggerates differences between layers. The slab's free faces can set its gap. The melt's height is fixed by an assumed volume for each oxide, which the added thickness mostly repeats.", "note": "This is one small glass. Its step scatters from glass to glass by 0.6 to 1.2 V, depending on the layer, so only the mean of many is a prediction. A state's shares are as our DFT code divides it among the atoms, and another division would give other shares.", "caution": "Some of these results are doubtful; see the notes after them.", "zero_of_the_shifts": "The blank only adds HfO₂ to HfO₂, which should shift nothing, yet its vacuum step lies 0.26 ± 0.05 V from that of the stack with no layer, for an unknown cause. So the zero of these shifts is unsure by about that much, and those from the blank were mostly more negative than the measured ones.", "threshold_shift_of_all_cells_V": {"mean": -0.506, "standard_error": 0.07, "cells": 128, "mean_from_the_stack_with_no_layer": -0.242}, "r2SCAN": {"vacuum_step_hafnia_less_silica_eV": -0.207, "slab_gap_eV": 3.278, "highest_filled_state_shares": {"O": 0.95, "Si": 0.0, "Hf": 0.01, "Nd": 0.02, "In": 0.02}, "lowest_empty_state_shares": {"O": 0.55, "Si": 0.04, "Hf": 0.07, "Nd": 0.09, "In": 0.23}, "threshold_shift_V": -1.419, "largest_force_left_eV_per_angstrom": 0.088, "dopants": {"In": {"effective_coordination_number": 4.44, "oxygen_bond_angstrom": 2.132, "share_of_its_oxygens_on_Si": 0.4, "share_of_its_oxygens_on_Hf": 0.5}, "Nd": {"effective_coordination_number": 5.11, "oxygen_bond_angstrom": 2.389, "share_of_its_oxygens_on_Si": 0.36, "share_of_its_oxygens_on_Hf": 0.61}}, "Si_O_Si_bridges": 44, "oxygens_on_one_Si": 8, "O_O_bonds": 0}, "structure_from_the_learned_potentials": {"cell_angstrom": [10.5, 10.5, 29.0], "elements": "O O O Si O Si Si Si O O O O O O Si O Si Si O O O O O O Si O Si O O Si Si Si O Si O O O Si Si O O O O O O O O Si O O O Si O Si O O O O O O Si O Si O Si O Si O Si O Si O O O O O O O Hf O O O O O O Hf Hf Hf O Hf O Hf O O Hf O O O O O O O O O O Hf O O Hf O O O O Hf O Hf Hf O O O O Hf O Hf O O Hf O O O Hf Hf O O Hf Hf Hf Hf O Hf Hf O O Hf O Nd O Nd O O O In O O O O O Nd O Nd Nd In Nd O", "tags": "10100011111111100111100011000101010111110011101110101110000000100111000011211211212212221111122212121121122211221111222221211221111121222221222111111111111111111111", "positions_angstrom": [[5.663, 7.416, 11.609], [4.009, 0.845, 5.662], [1.003, 0.84, 11.404], [4.506, 9.771, 5.777], [3.148, 3.468, 6.129], [2.521, 4.906, 6.726], [3.494, 4.794, 9.658], [9.094, 2.967, 9.134], [5.424, 0.157, 12.341], [10.229, 5.761, 11.403], [9.381, 2.32, 12.276], [9.761, 9.651, 12.678], [2.19, 5.388, 10.435], [8.382, 7.514, 12.265], [5.763, 1.422, 13.384], [4.399, 2.02, 8.022], [7.486, 9.611, 5.968], [4.162, 1.785, 9.612], [5.883, 2.72, 18.164], [3.176, 0.543, 10.056], [7.631, 10.053, 11.255], [7.993, 0.663, 5.827], [10.472, 0.589, 6.211], [8.596, 8.468, 5.554], [6.147, 0.133, 10.878], [7.549, 6.158, 10.24], [9.773, 7.464, 6.11], [3.448, 8.718, 5.066], [9.188, 4.302, 8.239], [2.669, 9.413, 13.937], [3.411, 1.947, 6.724], [8.587, 6.045, 11.516], [0.634, 7.739, 5.22], [0.299, 2.285, 11.427], [2.069, 1.305, 7.382], [2.722, 9.602, 12.306], [2.106, 5.688, 13.017], [8.866, 8.987, 11.579], [1.236, 5.124, 11.738], [7.946, 3.098, 10.273], [2.666, 6.396, 6.018], [0.243, 10.16, 8.607], [9.396, 8.461, 10.128], [3.551, 3.216, 10.114], [1.182, 3.508, 12.032], [9.349, 5.873, 6.037], [5.616, 9.655, 9.754], [2.067, 10.171, 10.932], [1.46, 8.813, 10.138], [8.902, 1.745, 8.105], [5.657, 1.569, 10.259], [9.834, 4.478, 6.75], [4.904, 5.387, 10.224], [8.029, 3.164, 11.906], [10.495, 2.72, 9.897], [1.863, 9.152, 6.906], [10.144, 7.732, 7.686], [6.03, 9.548, 5.195], [9.42, 3.087, 5.945], [0.948, 4.583, 6.899], [9.185, 1.55, 6.505], [3.348, 5.159, 8.083], [5.953, 6.682, 10.198], [7.209, 9.273, 7.531], [2.166, 7.961, 5.791], [6.699, 2.57, 12.621], [0.111, 8.642, 9.084], [8.04, 4.739, 12.349], [1.078, 0.036, 7.267], [4.611, 9.432, 7.374], [5.838, 8.989, 8.329], [5.655, 7.423, 8.717], [4.438, 4.163, 15.7], [7.876, 8.891, 15.422], [1.648, 4.35, 23.882], [4.795, 5.844, 17.792], [2.839, 7.665, 19.157], [4.087, 0.841, 23.932], [9.242, 6.002, 19.94], [8.401, 1.937, 18.847], [1.683, 2.603, 21.925], [10.25, 5.92, 18.228], [1.647, 0.85, 23.878], [6.9, 7.844, 23.883], [2.927, 1.354, 20.058], [5.524, 4.344, 22.409], [0.276, 4.347, 22.407], [8.193, 6.093, 23.507], [3.082, 2.75, 17.946], [6.24, 5.037, 16.352], [8.033, 4.579, 19.358], [4.268, 6.067, 19.77], [5.826, 6.058, 14.603], [4.09, 4.343, 23.933], [5.524, 0.842, 22.41], [9.337, 0.846, 23.934], [1.896, 3.672, 15.737], [1.685, 9.595, 21.924], [4.004, 9.902, 18.96], [9.34, 4.345, 23.932], [6.228, 8.874, 17.732], [5.432, 7.763, 20.29], [9.656, 2.598, 22.117], [8.4, 9.898, 18.499], [2.687, 4.844, 19.228], [8.191, 9.593, 23.508], [9.661, 9.598, 22.119], [4.408, 2.593, 22.119], [2.233, 9.945, 19.945], [5.387, 4.425, 20.321], [6.934, 6.096, 21.923], [9.659, 6.095, 22.113], [0.477, 0.758, 20.29], [8.209, 8.062, 17.23], [10.172, 8.228, 16.796], [0.952, 7.531, 18.298], [8.19, 2.595, 23.509], [4.409, 9.592, 22.116], [6.936, 9.589, 21.926], [6.899, 4.347, 23.879], [1.649, 7.844, 23.876], [7.014, 2.973, 19.784], [1.685, 6.092, 21.92], [9.982, 0.765, 18.467], [7.416, 3.49, 16.024], [4.41, 6.093, 22.116], [0.273, 0.848, 22.409], [8.028, 7.576, 19.416], [5.976, 0.808, 20.094], [0.206, 4.351, 20.381], [6.775, 9.223, 19.685], [4.415, 1.377, 18.667], [9.341, 7.843, 23.929], [0.226, 7.672, 20.2], [0.276, 7.844, 22.404], [5.528, 7.842, 22.409], [2.94, 6.092, 23.505], [2.939, 2.594, 23.508], [4.089, 7.842, 23.933], [3.043, 4.626, 17.125], [2.941, 9.591, 23.507], [6.933, 2.593, 21.926], [6.896, 0.844, 23.879], [1.666, 3.052, 19.709], [4.454, 0.714, 16.714], [10.118, 9.844, 14.936], [9.997, 5.346, 15.029], [7.137, 1.171, 16.67], [0.48, 2.561, 18.24], [2.133, 0.276, 14.698], [6.577, 0.65, 14.498], [3.13, 1.939, 15.557], [2.153, 6.498, 16.722], [1.493, 8.352, 14.354], [4.428, 2.262, 13.776], [4.084, 8.873, 14.544], [7.723, 6.194, 16.868], [4.459, 4.708, 13.42], [1.173, 9.71, 18.28], [4.07, 8.63, 17.102], [9.636, 4.079, 16.757], [1.146, 6.367, 14.826], [6.254, 8.386, 13.706], [9.532, 1.02, 16.45]]}, "structure_after_r2SCAN": {"cell_angstrom": [10.5, 10.5, 29.0], "elements": "O O O Si O Si Si Si O O O O O O Si O Si Si O O O O O O Si O Si O O Si Si Si O Si O O O Si Si O O O O O O O O Si O O O Si O Si O O O O O O Si O Si O Si O Si O Si O Si O O O O O O O Hf O O O O O O Hf Hf Hf O Hf O Hf O O Hf O O O O O O O O O O Hf O O Hf O O O O Hf O Hf Hf O O O O Hf O Hf O O Hf O O O Hf Hf O O Hf Hf Hf Hf O Hf Hf O O Hf O Nd O Nd O O O In O O O O O Nd O Nd Nd In Nd O", "tags": "10100011111111100111100011000101010111110011101110101110000000100111000011211211212212221111122212121121122211221111222221211221111121222221222111111111111111111111", "positions_angstrom": [[5.608, 7.474, 11.551], [4.009, 0.845, 5.662], [1.024, 0.867, 11.349], [4.506, 9.771, 5.777], [3.148, 3.468, 6.129], [2.521, 4.906, 6.726], [3.455, 4.786, 9.653], [9.092, 2.97, 9.131], [5.313, 0.169, 12.261], [10.181, 5.77, 11.342], [9.376, 2.313, 12.248], [9.814, 9.664, 12.516], [2.112, 5.366, 10.35], [8.337, 7.525, 12.229], [5.641, 1.464, 13.275], [4.399, 2.02, 8.022], [7.486, 9.611, 5.968], [4.139, 1.783, 9.603], [5.78, 2.824, 17.82], [3.154, 0.527, 9.976], [7.572, 10.048, 11.28], [7.993, 0.663, 5.827], [10.472, 0.589, 6.211], [8.596, 8.468, 5.554], [6.114, 0.15, 10.854], [7.492, 6.13, 10.243], [9.773, 7.464, 6.11], [3.448, 8.718, 5.066], [9.188, 4.302, 8.239], [2.589, 9.475, 13.817], [3.411, 1.947, 6.724], [8.541, 6.042, 11.517], [0.634, 7.739, 5.22], [0.296, 2.293, 11.407], [2.069, 1.305, 7.382], [2.729, 9.59, 12.197], [2.094, 5.748, 12.893], [8.825, 8.979, 11.529], [1.181, 5.137, 11.674], [7.938, 3.091, 10.251], [2.666, 6.396, 6.018], [0.243, 10.16, 8.607], [9.316, 8.473, 10.057], [3.514, 3.211, 10.099], [1.158, 3.532, 12.011], [9.349, 5.873, 6.037], [5.606, 9.685, 9.719], [2.041, 10.168, 10.861], [1.43, 8.785, 10.097], [8.902, 1.745, 8.105], [5.64, 1.59, 10.229], [9.834, 4.478, 6.75], [4.84, 5.4, 10.26], [8.016, 3.152, 11.885], [10.497, 2.736, 9.877], [1.863, 9.152, 6.906], [10.144, 7.732, 7.686], [6.03, 9.548, 5.195], [9.42, 3.087, 5.945], [0.948, 4.583, 6.899], [9.185, 1.55, 6.505], [3.348, 5.159, 8.083], [5.919, 6.684, 10.195], [7.209, 9.273, 7.531], [2.166, 7.961, 5.791], [6.686, 2.524, 12.546], [0.079, 8.64, 9.079], [8.021, 4.72, 12.331], [1.078, 0.036, 7.267], [4.611, 9.432, 7.374], [5.838, 8.989, 8.329], [5.655, 7.423, 8.717], [4.328, 4.223, 15.457], [7.866, 8.95, 15.077], [1.52, 4.446, 23.523], [4.682, 5.958, 17.498], [2.717, 7.803, 18.887], [3.959, 0.936, 23.573], [9.122, 6.085, 19.583], [8.323, 2.058, 18.543], [1.556, 2.699, 21.567], [10.149, 5.991, 17.87], [1.519, 0.946, 23.52], [6.772, 7.94, 23.524], [2.799, 1.431, 19.712], [5.397, 4.44, 22.05], [0.149, 4.442, 22.048], [8.065, 6.189, 23.148], [2.967, 2.859, 17.643], [6.147, 5.082, 16.112], [7.894, 4.695, 18.978], [4.144, 6.157, 19.47], [5.713, 6.153, 14.39], [3.962, 4.438, 23.574], [5.397, 0.938, 22.051], [9.21, 0.941, 23.576], [1.747, 3.829, 15.486], [1.558, 9.69, 21.566], [3.993, 9.985, 18.732], [9.213, 4.44, 23.574], [6.103, 8.871, 17.351], [5.316, 7.837, 19.938], [9.528, 2.693, 21.758], [8.205, 10.053, 18.076], [2.546, 4.956, 18.922], [8.063, 9.688, 23.149], [9.533, 9.694, 21.76], [4.28, 2.688, 21.76], [2.154, 10.006, 19.603], [5.26, 4.508, 19.969], [6.807, 6.191, 21.565], [9.531, 6.191, 21.754], [0.359, 0.852, 19.932], [8.082, 8.129, 16.89], [10.062, 8.315, 16.518], [0.845, 7.615, 17.985], [8.062, 2.69, 23.151], [4.282, 9.687, 21.758], [6.808, 9.685, 21.567], [6.772, 4.442, 23.521], [1.521, 7.939, 23.517], [6.904, 3.072, 19.448], [1.558, 6.187, 21.562], [9.872, 0.869, 18.13], [7.346, 3.552, 15.745], [4.282, 6.188, 21.758], [0.146, 0.944, 22.05], [7.932, 7.711, 19.076], [5.896, 0.943, 19.735], [0.067, 4.439, 20.023], [6.612, 9.31, 19.307], [4.306, 1.472, 18.354], [9.213, 7.939, 23.57], [0.091, 7.771, 19.85], [0.149, 7.94, 22.046], [5.4, 7.938, 22.051], [2.813, 6.188, 23.146], [2.812, 2.69, 23.149], [3.962, 7.938, 23.574], [2.929, 4.749, 16.849], [2.813, 9.687, 23.148], [6.805, 2.689, 21.568], [6.769, 0.939, 23.521], [1.531, 3.126, 19.368], [4.289, 0.776, 16.457], [10.065, 9.904, 14.747], [9.877, 5.411, 14.657], [7.083, 1.277, 16.455], [0.355, 2.659, 17.883], [2.019, 0.364, 14.494], [6.375, 0.663, 14.414], [2.987, 2.057, 15.336], [2.109, 6.658, 16.455], [1.397, 8.438, 14.216], [4.318, 2.364, 13.548], [3.988, 8.935, 14.451], [7.647, 6.244, 16.552], [4.329, 4.797, 13.233], [1.126, 9.81, 17.912], [3.926, 8.7, 16.872], [9.512, 4.164, 16.425], [1.017, 6.455, 14.633], [6.13, 8.46, 13.6], [9.428, 1.145, 16.116]]}, "notes_on_the_results": {"known_limit": "Where our DFT code holds a lanthanide's 4f shell in the core, it uses pslibrary's PAW files with an added f projector. That projector was set by agreement with VASP, so a repeat in VASP isn't wholly independent. "}, "run_times": ["melt and quench of 2 cells with the learned potential PET-MAD, 64 runs (164 atoms): 2,383 to 6,488 s each on 4 vCPUs (AMD EPYC, Intel Xeon).", "r²SCAN relaxation in our DFT code, 128 runs (164 atoms): 178 to 1,226 s each on 16 vCPUs (AMD EPYC, Intel Xeon).", "HSE06 single point in our DFT code, 4 runs (164 atoms): 500 to 1,017 s each on 16 vCPUs (AMD EPYC, Intel Xeon)."]}